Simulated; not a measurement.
{"formula": "Sr2GeP2", "space_group": "P2_1/c", "property": "electronic permittivity and Born charges", "method": {"name": "HSE06 perturbation theory, with the ions held, on the structure from r²SCAN+rVV10", "program": "dft", "known_error": "In our tests of HSE06 on 19 crystals without moments, the electronic permittivity was typically 2% from the measured one, and at worst 35% too low."}, "notes": ["The structure's stability wasn't tested in HSE06."], "caution": "Some of these results are doubtful; see the notes after them.", "values": {"electronic_permittivity": null, "refractive_index": null, "principal_refractive_indices": null, "birefringence": null, "reflectance_below_the_gap": null, "electronic_polarisability_Å3_per_formula_unit": null, "electronic_permittivity_tensor": null, "born_charges_e": null}, "structure": {"cell": {"a": 8.212, "b": 9.046, "c": 7.192, "beta": 105.63}, "sites": [["Sr", "4e", 0.0047, 0.1377, 0.2576], ["Sr", "4e", 0.474, 0.6636, 0.1002], ["Ge", "4e", 0.354, 0.036, 0.9777], ["P", "4e", 0.2309, 0.605, 0.6665], ["P", "4e", 0.2437, 0.1067, 0.6647]], "relaxed_in": "r²SCAN+rVV10", "starting_structure": "a guess, made by putting other elements into another crystal's structure, and relaxing or resizing it with learned potentials"}, "ground_state": {"method": "r²SCAN+rVV10", "program": "dft", "energy_above_hull_meV_per_atom": 20, "magnetic_order": "none"}, "notes_on_the_results": {"notes": ["Those differ slightly, which adds to the error of any difference between the runs, and can by itself fail a check.", "The numbers that follow are only as calculated, and are too unsure to count as results. The response to a field didn't converge with the k-points of our usual mesh, and no finer one was run.", "Electronic permittivity ε∞, with the ions held: 8.07 along b, and from 8.67 to 8.97 in the plane of a and c, with a mean of 8.57. Well below the gap and above the vibrations, the mean gives a refractive index of 2.927, and the birefringence is 0.155.", "Born charges in e, as means over directions: Sr1 +2.85 (principal values +1.93, +2.69 and +3.93), Sr2 +1.59 (principal values +0.62, +1.93 and +2.23), Ge +1.07 (principal values −0.20, +1.06 and +2.35), P1 −2.70 (principal values −3.53, −2.48 and −2.08), P2 −2.81 (principal values −3.91, −2.44 and −2.09).", "Where the gap without exact exchange is narrow or closed, as it is here, HSE06's electronic permittivity can be far off.", "The remaining notes are on the crystal's structure and ground state.", "At its size, the gap in r²SCAN+rVV10 is typically 20 to 40% too narrow, by our tests, and can be under half the real one."]}, "run_times": {"this_property": ["HSE06 single point (20 atoms, 20 k-points): 28 s on 16 vCPUs (Intel Xeon).", "HSE06 DFPT permittivity and Born charges with their ground state (20 atoms, 20 k-points): 31 min on 32 vCPUs (Intel Xeon).", "r²SCAN DFPT permittivity and Born charges with their ground state (20 atoms, 20 k-points): 72 s on 16 vCPUs (AMD EPYC).", "r²SCAN DFPT permittivity and Born charges with their ground state (20 atoms, 48 k-points, further k-points of its own for the field's response): 93 s on 16 vCPUs (Intel Xeon).", "Together these used 18 vCPU-hours."]}}